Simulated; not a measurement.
{"formula": "Rh3InC", "space_group": "Pm-3m", "property": "Bader charges", "method": {"name": "r²SCAN, with Bader's analysis of the density", "program": "our DFT code", "known_error": "In our tests on over 100 crystals, our DFT code's and VASP's mean charges of an element differed by 0.01 e in the median, and by about 0.3 e at most, in perchlorates, where our DFT code's match a calculation with all the electrons."}, "notes": ["A Bader charge is not an oxidation state: in a salt it's usually smaller, and in an alloy it also counts how the atoms share the space.", "Our own script averages the atoms' charges, and gives any maximum of the density on a bond between two like atoms of a non-metal or metalloid to those atoms.", "Electrons between the atoms, as in an electride, count as an atom's unless the density has a maximum there."], "caution": "The crystal's structure or ground state is in some doubt; see the notes after the results.", "values": {"mean_charges_e": {"Rh": -0.03, "In": 0.83, "C": -0.74}, "mean_basin_volumes_Å3": {"Rh": 15.2, "In": 15.1, "C": 7.2}}, "structure": {"cell": {"a": 4.083}, "sites": [["Rh", "3c", 0, 0.5, 0.5], ["In", "1a", 0, 0, 0], ["C", "1b", 0.5, 0.5, 0.5]], "relaxed_in": "r²SCAN", "starting_structure": "a calculated one from the Open Quantum Materials Database"}, "ground_state": {"method": "r²SCAN", "program": "our DFT code", "energy_above_hull_meV_per_atom": 32, "magnetic_order": "none"}, "notes_on_the_results": {"notes": ["The remaining notes are on the crystal's structure and ground state.", "The ground state's bands, in r²SCAN, touch or overlap only slightly, and that functional can close a real gap."]}, "run_times": {"this_property": ["Our DFT code, r²SCAN single point with Bader charges (5 atoms, 1,372 k-points): 11 s on 4 vCPUs (AMD EPYC)."]}}